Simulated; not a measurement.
{"formula": "SiS2", "space_group": "P2_1/c", "property": "point defect", "of": {"defect": "B on Si's site"}, "method": {"name": "HSE06 supercell at one k-point, with the atoms held where r²SCAN+rVV10 left them after a search in PBEsol, and corrected for its size", "program": "VASP 6.6.1, with our DFT code for the band gap and the permittivities, and pydefect 0.10.1 for the correction", "known_error": "Only two deep acceptors' levels were checked, which were 0.06 and 0.13 eV deeper than measured; it binds localised holes less deeply than our study in r²SCAN, by up to 2 eV in the widest gaps."}, "notes": ["Charges from +1 to −1 were calculated, in a supercell of 48 atoms whose images lie 10.8 Å apart. There, at one mean-value k-point, away from Γ, VASP relaxed seven defect structures with PBEsol, and then, with r²SCAN+rVV10, the best at each charge that the defect held. A relaxation stops, often at its first step in the second functional, once it is predicted to gain under 4 meV more in the first or 8 meV in the second, and that gain is counted. One that runs out of steps may have up to 50 meV left. The size correction (after Kumagai and Oba) uses a static permittivity of 4.1 to 6.7 by axis.", "This B has no valence electron left to give once the defect's charge is −1, so at +1 the further holes are on the host's atoms, some of which may have formed a new bond. Only the nearest neighbours are listed, so longer bonds may be left out.", "The remaining notes are on the crystal's structure and ground state.", "The gap in r²SCAN+rVV10 is typically 20 to 30% too narrow, by our tests."], "caution": "Some of these results are doubtful; see the notes after them.", "structure": {"cell": {"a": 6.192, "b": 7.814, "c": 5.843, "beta": 103.78}, "sites": [["Si", "4e", 0.1223, 0.1352, 0.1171], ["S", "4e", 0.2286, 0.6065, 0.5115], ["S", "4e", 0.2521, 0.1412, 0.4903]], "relaxed_in": "r²SCAN+rVV10", "starting_structure": "a calculated one from the Materials Project"}, "values": {"host_band_gap_eV": 4.08, "stable_charges": [1, 0, -1], "transition_levels": [{"charges": "+1/0", "above_valence_band_eV": 0.86, "below_conduction_band_eV": 3.22}, {"charges": "0/-1", "above_valence_band_eV": 1.07, "below_conduction_band_eV": 3.01}]}, "ground_state": {"method": "r²SCAN+rVV10", "program": "our DFT code", "energy_above_hull_meV_per_atom": 0, "magnetic_order": "none"}, "notes_on_the_results": {"notes": ["VASP then ran HSE06 on four of the defect's structures and on the perfect cell, with the atoms held. Those are the states that were stable in r²SCAN or might become so, and the hybrid hasn't tested any other charge. The valence-band top is the perfect cell's highest level, moved by r²SCAN's step from its k-point to the true top, and the gap of 4.1 eV is HSE06's by our DFT code.", "As the Fermi level rises through the gap, the defect's charge goes from +1 to 0, then −1. (+1/0) lies 0.86 eV above the valence-band top and 3.22 eV below the conduction-band bottom. (0/−1) lies 1.07 eV above the valence-band top and 3.01 eV below the conduction-band bottom.", "Counting from the valence-band top, the study from r²SCAN+rVV10's energies, in the same gap, has (+1/0) unsettled at 0.34 eV; (0/−1) at 1.48 eV. That study's energy at a charge of 0 isn't plain r²SCAN's, whose self-interaction tends to spread a carrier. The trapped hole's energy is taken from its orbital, as calculated in the same structure without that carrier.", "At a charge of −1, it has 4 S at 1.94 Å, where Si had 4 S at 2.14 Å. At a charge of 0, with one unpaired electron and 85% of the atoms' spin on two S, it has 4 S at 1.91 to 1.96 Å, where Si had 4 S at 2.14 Å. At a charge of +1, it has 4 S at 1.83 to 2.00 Å, where Si had 4 S at 2.14 Å, and lies 0.5 Å off the site, and 2 S atoms have moved 0.7 to 0.9 Å towards the defect's site.", "With self-interaction taken out, the study in r²SCAN traps a hole 1.48 eV from the valence-band top, at a charge of 0. Methods can differ by half an eV or more on such a carrier, even on one structure.", "The charge 0 is stable by only 0.11 eV, which is within this method's error, so it may not be stable at all. HSE06 often makes so wide a gap too narrow, by a few tenths of an eV or, in the widest, by over 2 eV, so levels may lie further from one edge or both than is given, and one just inside the true gap may be missed."]}, "run_times": {"this_property": ["Our DFT code, r²SCAN single point, 2 runs (12 atoms): 7 s (36 k-points) and 8 s (150 k-points) on 4 vCPUs.", "Our DFT code, r²SCAN single point with band energies, 3 runs (12 atoms): from 8 s (36 k-points, bands at 20 k-points) to 20 s (36 k-points, bands at 109 k-points) on 4 vCPUs (Intel Xeon), summing to 38 s.", "Our DFT code, HSE06 single point with band energies (12 atoms, 20 k-points, bands at 5 k-points): 48 s on 16 vCPUs (AMD EPYC).", "Our DFT code, r²SCAN DFPT Γ-point phonons, permittivity and Born charges with their ground state (12 atoms, 36 k-points, further k-points of its own for the field's response): 50 s on 4 vCPUs (Intel Xeon 6975P-C).", "pydefect, finite-size charge corrections, 16 runs: 2 to 3 s each on 4 vCPUs, summing to 37 s.", "Its runs, timed or not, include those on the perfect crystal, and the semilocal search for the defect's structures."]}}